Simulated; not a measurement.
{"formula": "V2FeB2", "space_group": "Immm", "property": "plasma frequency and Fermi velocity", "method": {"name": "r²SCAN", "program": "The DFT code and BoltzTraP2 26.3.1", "known_error": "In our tests on 28 metals, its plasma frequencies missed the measured ones by 13% in the median and were mostly too high, most of all in the magnets Fe and FeSn, at 1.7 and 2.6 times the measured."}, "notes": ["BoltzTraP2 interpolated the bands from 1718 irreducible k-points. The sums over the Fermi surface are at 300 K, without spin–orbit coupling. The plasma frequency is Drude's, unscreened. All electrons are taken to have one mean free path λ, which isn't calculated. Correlations that make electrons heavier are left out.", "These are the figures of the magnetic order that is given, and can change much with that order.", "The remaining notes are on the crystal's structure and ground state.", "r²SCAN puts the magnetic metals Cr, Fe and Co too low in energy beside many of their compounds, so one that has been made can seem unstable, most of all where that element is among its competing phases.", "r²SCAN can give a metal moments that are too large, or that the real one lacks, and can choose the wrong order."], "structure": {"cell": {"a": 3.047, "b": 4.547, "c": 6.788}, "sites": [["V", "4i", 0, 0, 0.2909], ["Fe", "2b", 0, 0.5, 0.5], ["B", "4g", 0, 0.3099, 0]], "relaxed_in": "r²SCAN", "starting_structure": "a guess, made by putting other elements into a known structure and scaling its cell"}, "values": {"plasma_frequency_eV": 3.96, "rms_fermi_velocity_1e5_m_per_s": 3.64, "resistivity_times_mean_free_path_1e-16_ohm_m2": 11.9, "lowest_plasma_frequency_eV": 3.79, "highest_plasma_frequency_eV": 4.17, "resistivity_times_mean_free_path_along_best_axis_1e-16_ohm_m2": 10.8, "resistivity_times_mean_free_path_along_worst_axis_1e-16_ohm_m2": 13.1, "spin_polarisation_of_current_percent": 7}, "ground_state": {"method": "r²SCAN", "program": "dft", "energy_above_hull_meV_per_atom": 126, "magnetic_order": "ferromagnetic"}, "notes_on_the_results": {"notes": ["The plasma frequency is 4.17 eV along a, 3.91 along b and 3.79 along c, with a root mean square of 3.96.", "The resistivity times λ is 10.8 × 10⁻¹⁶ Ω m² along a, 11.9 along b and 13.1 along c, with a harmonic mean of 11.9.", "The mean plasma frequency is 2.89 eV for the majority spin and 2.70 eV for the minority spin, which add in squares. In these sums the two spins have 0.26 and 0.17 states per eV and atom, with root-mean-square velocities of 3.41 and 3.96 × 10⁵ m/s. With one relaxation time, the current's spin polarisation is 7%, in favour of the majority spin.", "The remaining notes are on the crystal's structure and ground state.", "Another structure of this formula, one from Alexandria in space group P4/mbm, lies 75 meV per atom below the crystal."]}, "run_times": {"this_property": ["r²SCAN single point with band energies, 6 runs (5 atoms, 2,048 k-points, spin-polarised): from 6 s (bands at 320 k-points) to 14 s (bands at 859 k-points) on 16 vCPUs (AMD EPYC), summing to 66 s.", "BoltzTraP2, band interpolation and Boltzmann transport, 3 runs (5 atoms): from 4 s (7 bands, 249 irreducible k-points) to 14 s (8 bands, 1,718 irreducible k-points) on 4 vCPUs (AMD EPYC), summing to 24 s.", "Together these used 19 vCPU-minutes."]}}